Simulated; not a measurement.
{"formula": "Cs2TaI4Cl2", "space_group": "C2/m", "property": "effective masses", "method": {"name": "r²SCAN+rVV10 without spin–orbit coupling or phonons, as the bare bands' conductivity masses, averaged over each edge's carriers at 300 K", "program": "The DFT code and BoltzTraP2 26.3.1"}, "notes": ["A carrier's mass is the harmonic mean over directions.", "The distance to the next band is the least at one k-point, among the states within 0.1 eV of the edge.", "The masses are averaged over magnetic domains.", "Spin–orbit coupling on its heavy atoms can change the masses markedly.", "The moments are held in their order, which a real crystal may have lost at 300 K. Another order, even of nearly the same energy, can halve or double a heavy mass.", "The remaining notes are on the crystal's structure and ground state.", "Without a U, the gap in r²SCAN+rVV10 of a compound with moments on an open d shell can be several times too narrow.", "The magnetic orders were compared without spin–orbit coupling, which is strong on Ta, and can change which is lowest.", "r²SCAN+rVV10 can choose the wrong magnetic order, or give one to a crystal that really has none."], "caution": "Some of these results are doubtful; see the notes after them.", "structure": {"cell": {"a": 13.215, "b": 8.156, "c": 6.534, "beta": 98.72}, "sites": [["Cs", "4i", 0.3497, 0, 0.2184], ["Ta", "2a", 0, 0, 0], ["I", "8j", 0.1032, 0.2439, 0.2614], ["Cl", "4i", 0.1345, 0, 0.8021]], "relaxed_in": "r²SCAN+rVV10", "starting_structure": "a calculated one from the Alexandria database"}, "values": {"electron_mass_mₑ": 4.6, "electron_masses_by_direction_mₑ": {"at 13° from a": 3.1, "at 13° from the normal to the ab plane": 4.8, "along b": 8.2}, "electron_density_of_states_mass_mₑ": 4.3, "effective_density_of_conduction_states_at_300_K_per_cm3": 2.2e+20, "distance_to_the_next_conduction_band_of_its_spin_eV": 0.05, "hole_mass_mₑ": 6.1, "hole_masses_by_direction_mₑ": {"along b": 3.5, "at 15° from [101]": 5.7, "at 23° from [10−1]": 33}, "hole_density_of_states_mass_mₑ": 6.6, "effective_density_of_valence_states_at_300_K_per_cm3": 4.2e+20, "distance_to_the_next_valence_band_of_its_spin_eV": 1.19}, "ground_state": {"method": "r²SCAN+rVV10", "program": "dft", "energy_above_hull_meV_per_atom": 13, "magnetic_order": "antiferromagnetic"}, "notes_on_the_results": {"notes": ["The gap of these bands, 0.74 eV, is well under HSE06's, 1.57, so their edges may be other states than the real ones, or have other shapes.", "The magnetic cell is twice as large as the crystal's primitive cell. That folds the bands, so the next band can be the same one, brought from another wavevector."], "on_the_method": {"known_error": "We have no test on magnets or on bands as narrow as its electrons' and holes', whose masses depend strongly on the functional, and whose real carriers often hop as small polarons."}}, "run_times": {"this_property": ["r²SCAN+rVV10 single point with band energies, 6 runs (18 atoms, 72 k-points, spin-polarised): from 56 s (bands at 42 k-points) to 3.7 min (bands at 320 k-points) on 16 vCPUs (Intel Xeon), summing to 14 min.", "BoltzTraP2, band interpolation and Boltzmann transport (18 atoms, 8 bands, 563 irreducible k-points): 5 s on 4 vCPUs (Intel Xeon).", "Together these used 3.7 vCPU-hours."]}}